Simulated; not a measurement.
{"material": "Fd-3m SrPd₂(111) on Pm-3m YbIn(111)", "family": "joints between two conductors", "design": {"substrate": "YbIn", "film": "SrPd2", "fit": 1}, "method": "One abrupt interface between two stoichiometric slabs in vacuum, at 0 K, with the film strained to the substrate. Indices are on the axes of each space group's standard setting. Each crystal was relaxed beforehand in r²SCAN+rVV10 in VASP. The learned potential PET-MAD ranked its faces and endings, and with D3 chose the arrangement, and but for magnetic metals and some other magnets set the film's thinning and inner displacements and each slab's far face, which DFT holds as they are. r²SCAN+rVV10 in our DFT code (PAW, 480 eV, dipole correction) relaxed up to 6 Å on each side of the interface, and the same atoms of each slab alone, for up to three pairs of endings. The values are those of the pair with the highest work of separation less the cost of its two cuts, which is the potential's less what the bare slabs gain in DFT.", "check_against_measurements": {"summary": "The works were compared with published values for 30 pairs. The 6 pairs of solid elements, whose values rest on estimated surface energies, were 0.27 J/m² off (root mean square), but the 24 of a metal on a carbide, nitride or boride, mostly measured as liquid drops and then raised by 28% (the median by which the solid metals' calculated surface energies exceed their liquids' measured surface tensions), were 1.3 J/m² too high on average, and their differences hardly beat predicting none (1.15 against 1.26 J/m²). The work functions of 41 faces, nearly all of elements, were 0.31 eV off, and 0.11 eV too low on average. Works between other compounds, and the distance, are unchecked. About a fifth of the library was added after this comparison: most of its magnets, ordered alloys and semimetals, every crystal of over 24 atoms, and those with Pr, Nd or a noble gas.", "properties": {"work of separation": {"bar": "missed, with an error in a change of 1.18 J/m², against a bar of 0.45 and 1.44 for predicting no change", "least_change_taken_as_resolved": "1.45 J/m²"}, "contact potential": {"bar": "missed, with an error in a change of 0.41 eV, against a bar of 0.30 and 0.82 for predicting no change", "least_change_taken_as_resolved": "0.45 eV"}}}, "warnings": ["Nothing tests how far the two crystals would react in time, or whether this interface could be grown. Other faces, endings or oxygen contents can give very different values."], "substrate": {"formula": "YbIn", "space_group": "Pm-3m", "lattice_lengths_A": [3.741, 3.741, 3.741], "face": "(111)", "cells_in_the_ending": 1, "outer_planes_before_relaxing": "Yb, In at 1.1 Å, Yb at 2.2 Å", "on_the_relaxed_bare_face": "each element's outermost atom lies at a depth of 0.0 Å for Yb and 1.0 Å for In", "bare_work_function_eV": 2.58}, "film": {"formula": "SrPd2", "space_group": "Fd-3m", "lattice_lengths_A": [7.834, 7.834, 7.834], "face": "(111)", "cells_in_the_ending": 1, "outer_planes_before_relaxing": "Pd, Sr at 0.6 Å, Pd₃ at 2.3 Å", "on_the_relaxed_bare_face": "each element's outermost atom lies at a depth of 0.0 Å for Pd and 0.2 Å for Sr", "note": "The lattice lengths are the unstrained crystal's, and the bare levels the strained film's.", "bare_work_function_eV": 3.07}, "fit": "1 cell of SrPd₂(111) on 1 of YbIn(111), with [1-10] along [10-1], in 24.2 Å² and 30 atoms; the film is strained by −4.5% and −4.5% in the plane and +4.5% along its normal", "values": {"work_of_separation_J_per_m2": 2.16, "shortest_distance_across_A": 2.59, "contact_potential_eV": 0.49}, "standard_errors": {"work_of_separation_J_per_m2": 0.03, "contact_potential_eV": 0.85, "shortest_distance_across_A": 0.05}, "definitions": {"work_of_separation_J_per_m2": "The energy to part the interface into two relaxed slabs, with the film still strained.", "shortest_distance_across_A": "The shortest distance between an atom of the substrate and one of the film.", "contact_potential_eV": "The film's work function less the substrate's, on the bare faces that join.", "standard_errors": "Rough allowances for tied endings, a field in a slab, charge in r²SCAN's bands or a semimetal's gap on the k-mesh. They aren't statistical, and leave out the method's own error."}, "search": ["the learned potential PET-MAD, with D3's dispersion, relaxed 64 placings of 4 pairs of endings, and has a work of separation of 2.12 J/m² for this one", "YbIn ends, before relaxing and in one cell of its face, in Yb, In at 1.1 Å, Yb at 2.2 Å", "SrPd₂ ends, before relaxing and in one cell of its face, in Pd, Sr at 0.6 Å, Pd₃ at 2.3 Å", "the potential has no spin, and was given Ca in place of Yb"], "other_endings": ["in the same DFT with YbIn ending in In, Yb at 1.1 Å, In at 2.2 Å, which ranks 0.04 J/m² behind: contact potential −1.21 eV and work of separation 2.11 J/m², with a bare work function of 4.28 eV for YbIn and Pd–Yb nearest across (its joined cell's furthest atom, of Sr, moved 0.22 Å)", "in the same DFT with YbIn ending in In, Yb at 1.1 Å, In at 2.2 Å and SrPd₂ ending in Sr, Pd₃ at 1.7 Å, which ranks 0.44 J/m² behind: contact potential −1.90 eV and work of separation 1.72 J/m², with a bare work function of 4.28 eV for YbIn, a bare work function of 2.38 eV for SrPd₂ and Pd–In nearest across (its joined cell's furthest atom, of Sr, moved 0.22 Å)", "another pair of endings ties with the first, in this ranking or in the potential's alone, so its values could have come first"], "bonding": "shortest distance across 2.59 Å (Pd–In, the film's atom first); contacts within 1.17 times their covalent radii and 0.7 Å of both atoms' shortest: Pd–In 4.1 per nm² at 2.59 Å, Pd–Yb 24.8 per nm² at 3.23–3.65 Å, Sr–Yb 12.4 per nm² at 3.47 Å", "structure": {"cell_A": [[5.29, 0.0, 0.0], [-2.645, 4.582, 0.0], [0.0, 0.0, 40.32]], "symbols": "In Yb In Yb In Yb In Yb In Yb In Yb Sr Pd Pd Pd Sr Pd Sr Pd Pd Pd Sr Pd Sr Pd Pd Pd Sr Pd", "substrate_atoms": 12, "positions_from_the_learned_potential_A": [[0.0, 3.06, 6.82], [2.65, 1.53, 7.61], [2.64, 4.58, 8.43], [0.0, 3.06, 9.96], [2.65, 1.53, 11.1], [-0.0, 0.0, 12.15], [0.0, 3.05, 13.23], [2.65, 1.53, 14.35], [0.01, 0.0, 15.65], [0.01, 3.06, 16.55], [2.66, 1.53, 17.5], [0.02, 0.0, 19.11], [-2.61, 4.58, 33.5], [-1.29, 2.29, 31.77], [2.68, 0.01, 31.77], [1.36, 2.28, 31.77], [-2.61, 4.58, 30.06], [0.04, 3.05, 29.42], [2.68, 1.52, 28.79], [1.36, 3.81, 27.09], [0.04, 1.53, 27.09], [-1.28, 3.82, 27.09], [2.68, 1.52, 25.38], [-2.61, 4.58, 24.75], [0.03, 3.04, 24.13], [1.35, 0.75, 22.4], [2.68, 3.06, 22.39], [4.01, 0.76, 22.39], [0.03, 3.05, 20.75], [2.67, 1.52, 20.09]], "relaxed_positions_A": [[0.0, 3.06, 6.82], [2.65, 1.53, 7.61], [2.64, 4.58, 8.43], [0.0, 3.06, 9.96], [2.65, 1.53, 11.1], [0.0, 0.0, 12.15], [0.0, 3.05, 13.23], [2.66, 1.52, 14.31], [0.02, -0.01, 15.54], [0.01, 3.05, 16.47], [2.65, 1.53, 17.47], [0.01, 0.0, 19.01], [-2.63, 4.58, 33.44], [-1.31, 2.29, 31.7], [2.67, 0.01, 31.71], [1.35, 2.28, 31.7], [-2.63, 4.58, 30.0], [0.02, 3.05, 29.36], [2.66, 1.53, 28.73], [1.35, 3.81, 27.03], [0.02, 1.53, 27.03], [-1.3, 3.82, 27.02], [2.67, 1.52, 25.29], [-2.62, 4.58, 24.69], [0.03, 3.05, 24.06], [1.34, 0.76, 22.33], [2.67, 3.06, 22.33], [4.0, 0.76, 22.32], [0.02, 3.05, 20.66], [2.66, 1.53, 20.06]], "largest_force_eV_per_A": 0.027}, "run_times": ["structure search with the learned potential PET-MAD and D3 (30 atoms): 71 s on 16 vCPUs (AMD EPYC).", "r²SCAN+rVV10 relaxation of a slab in our DFT code, 7 runs (12 to 30 atoms): 71 to 610 s each on 16 vCPUs (Intel Xeon).", "r²SCAN+rVV10 single point of a slab in our DFT code, 7 runs (12 to 30 atoms): 73 to 603 s each on 16 vCPUs (Intel Xeon)."]}